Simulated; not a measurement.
{"formula": "Li2CN2", "space_group": "I4/mmm", "property": "point defect", "of": {"defect": "Na on Li's site"}, "method": {"name": "r²SCAN supercell at one k-point, searched from several starting structures in PBEsol, corrected for its size, and set against HSE06's band edges", "program": "VASP 6.6.1, with our DFT code for the band edges and the permittivity, and pydefect 0.10.1 for the correction"}, "notes": ["Charges from +2 to −2 were calculated, in a supercell of 80 atoms whose images lie 10.3 Å apart. There, at one mean-value k-point, away from Γ, VASP relaxed 13 defect structures with PBEsol, and then, with r²SCAN, the best at each charge that the defect held. A relaxation stops, often at its first step in the second functional, once it is predicted to gain under 4 meV more in the first or 8 meV in the second, and that gain is counted. One that runs out of steps may have up to 50 meV left. The size correction (after Kumagai and Oba) uses a static permittivity of 4.0 to 7.0 by axis.", "N₂ is taken as no richer than at 1000 K and 1 bar, and all else is at 0 K.", "An electron that might trap itself beside it wasn't sought. Only the nearest neighbours are listed, so longer bonds may be left out. HSE06 often makes so wide a gap too narrow, by a few tenths of an eV or, in the widest, by over 2 eV, so levels may lie further from one edge or both than is given, and one just inside the true gap may be missed. The edges' error also passes into the formation energies of charged states, and of those with a shallow or localised carrier.", "The remaining notes are on the crystal's structure and ground state.", "The gap in r²SCAN is typically 20 to 30% too narrow, by our tests."], "caution": "Some of these results are doubtful; see the notes after them.", "structure": {"cell": {"a": 3.656, "c": 8.705}, "sites": [["Li", "4d", 0, 0.5, 0.25], ["C", "2a", 0, 0, 0], ["N", "4e", 0, 0, 0.141]], "relaxed_in": "r²SCAN", "starting_structure": "a measured one from the Crystallography Open Database"}, "values": {"host_band_gap_eV": 4.89, "stable_charges": [0], "transition_levels": [], "formation_energy_with_fermi_level_at_valence_band_top_eV": {"0": 0.52}, "formation_energy_with_fermi_level_in_mid_gap_eV": 0.52, "growth_for_these_energies": {"favours_the_defect": "most", "chemical_potentials_from_elements_at_0_K_eV": {"Na": 0.0, "Li": -0.46}, "in_equilibrium_with": ["solid Na₂CN₂ from the Materials Project"]}}, "ground_state": {"method": "r²SCAN", "program": "our DFT code", "energy_above_hull_meV_per_atom": 0, "magnetic_order": "none"}, "notes_on_the_results": {"notes": ["Aligned by the mean electrostatic potential, HSE06's valence-band top lies 0.53 eV below r²SCAN's, and its conduction-band bottom 0.29 eV above r²SCAN's, whose gap is 4.07 eV with the supercell's settings. Unless it is said below, a deep level stays put while those edges move, so its depth changes by that edge's shift.", "At a charge of 0, it has 4 N at 2.24 Å and 4 Li at 2.65 Å, where Li had 4 N at 2.06 Å and 4 Li at 2.59 Å. At a charge of +1 the defect has the localised hole. 40% of its orbital is on one N, with 40% on another N nearby. The first N's bond to C, of 1.23 Å, hardly changes, its 3 bonds to Li, of 1.98 to 2.12 Å, lengthen by between 0.13 and 0.16 Å, and its bond to Na, of 2.24 Å, lengthens by 0.08 Å.", "The following capture's numbers are only for information, and aren't settled, since the energy of one of its two charges isn't. At a charge of +1 the defect can capture an electron from the conduction-band bottom, which frees 4.57 eV. The atoms then move, by 1.9 amu^½ Å in mass-weighted distance, and give 0.81 eV to phonons, so the emission peaks at 3.76 eV. Of that relaxation, 0.35 eV is the correction for the cell's size, mostly for the ions' polarisation beyond it. The motion and its forces are only those within the cell. By the forces that set off that motion, the phonons' mean energy is 72 meV, and so the Huang–Rhys factor is 11. That makes the band 0.57 eV wide at half its height in the cold, and 0.60 eV at 300 K. The two states' parabolas cross 4.4 eV up, which is the classical barrier to capture without light. Any error in HSE06's gap passes into these energies.", "A hole traps itself beside it by 0.32 eV, and in the perfect crystal by 0.26 eV, so the defect hardly binds it, and the energy and levels at a charge of +1 aren't counted.", "These numbers aren't settled, and are only for information. With the Fermi level at the valence-band top, the formation energy came out at 0.20 eV at a charge of +1. A localised carrier's energy is from an orbital of the distorted cell without it, and moves with its band edge from r²SCAN to HSE06. Counted from the valence-band top, the runs put the level (+1/0) at 0.32 eV.", "The remaining notes are on the crystal's structure and ground state.", "Learned potentials relaxed some other structures of this formula and put them higher, and DFT didn't calculate them, so one may still be lower."], "on_the_method": {"known_error": "This sort of defect wasn't checked systematically, but donors' levels deeper than 0.1 eV were 0.4 eV from measured ones on average, and anion vacancies' 0.6 eV; formation energies were 0.5 eV off for Schottky and Frenkel pairs, nearly all in halides, and a like calculation of neutral oxygen vacancies was 0.8 eV off."}}, "run_times": {"this_property": ["Our DFT code, r²SCAN single point (5 atoms, 147 k-points): 4 s on 4 vCPUs (AMD EPYC).", "Our DFT code, HSE06 single point with band energies (5 atoms, 75 k-points, bands at 1 k-point): 4 s on 16 vCPUs (AMD EPYC).", "Our DFT code, r²SCAN single point with band energies (5 atoms, 432 k-points, bands at 4 k-points): 5 s on 4 vCPUs (AMD EPYC).", "Our DFT code, r²SCAN DFPT Γ-point phonons, permittivity and Born charges with their ground state (5 atoms, 147 k-points, further k-points of its own for the field's response): 12 s on 4 vCPUs (AMD EPYC).", "pydefect, finite-size charge corrections, 12 runs: 2 to 5 s each on 4 vCPUs (AMD EPYC), summing to 39 s.", "Its runs, timed or not, include those on the perfect crystal, and any on an element, but not those behind its hull of competing phases."]}}